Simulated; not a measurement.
{"formula": "Sr2MnWO6", "space_group": "Fm-3m", "property": "Bader charges", "method": {"name": "r²SCAN+U (U = 1.7 eV on Mn and 3 eV on W), with Bader's analysis of the density", "program": "our DFT code", "known_error": "In our tests on over 100 crystals, our DFT code's and VASP's mean charges of an element differed by 0.01 e in the median, and by about 0.3 e at most, in perchlorates, where our DFT code's match a calculation with all the electrons."}, "notes": ["A Bader charge is not an oxidation state: in a salt it's usually smaller, and in an alloy it also counts how the atoms share the space.", "Our own script averages the atoms' charges, and gives any maximum of the density on a bond between two like atoms of a non-metal or metalloid to those atoms.", "The values leave out spin–orbit coupling.", "The remaining notes are on the crystal's structure and ground state.", "In our tests on oxides of divalent Mn or Ni, the gap in r²SCAN with a U was mostly too narrow, by up to 1.8 eV.", "r²SCAN+U can choose the wrong magnetic order, or give one to a crystal that really has none."], "values": {"mean_charges_e": {"Sr": 1.66, "Mn": 1.57, "W": 3.18, "O": -1.35}, "mean_basin_volumes_Å3": {"Sr": 16.7, "Mn": 8.9, "W": 8.2, "O": 13.4}}, "structure": {"cell": {"a": 8.054}, "sites": [["Sr", "8c", 0.25, 0.25, 0.25], ["Mn", "4a", 0, 0, 0], ["W", "4b", 0.5, 0.5, 0.5], ["O", "24e", 0.2625, 0, 0]], "relaxed_in": "r²SCAN+U (U = 1.7 eV on Mn and 3 eV on W)", "starting_structure": "a calculated one from the Materials Project"}, "ground_state": {"method": "r²SCAN+U", "program": "our DFT code", "energy_above_hull_meV_per_atom": 28, "magnetic_order": "antiferromagnetic"}, "notes_on_the_results": {"notes": ["The remaining notes are on the crystal's structure and ground state.", "The crystal lies 28 meV per atom above another structure of this formula, a measured one (COD 1532958) in space group P2_1/c."]}, "run_times": {"this_property": ["Our DFT code, r²SCAN+U single point with Bader charges (20 atoms, 256 k-points, spin-polarised): 29 s on 16 vCPUs (AMD EPYC)."]}}